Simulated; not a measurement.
{"formula": "Y2CoPdC", "space_group": "P4/mmm", "property": "magnetic ground state among collinear orders", "method": {"name": "r²SCAN", "program": "dft", "known_error": "On metals of V to Ni other than oxides and halides in our tests, it told rightly whether a magnet has a net moment or is an antiferromagnet in 82 of 96, made strong magnets' net moments 14% too large on average, and gave moments to 13 of 22 that have no magnetic order. Its competing phases and elements may have used any of our builds. Put on one zero, their energies agreed within 0.13 meV per atom in nine of ten, but about one magnetic run in fifty ended in another state."}, "notes": ["The moments are spins alone, and a site's is that within a sphere whose radius is about 0.4 of its atom's shortest bond.", "r²SCAN puts the magnetic metals Cr, Fe and Co too low in energy beside many of their compounds, so one that has been made can seem unstable, most of all where that element is among its competing phases.", "Plain r²SCAN's moments in the antiferromagnetic metals that we tested were about right where the measured ones are large, but 1 to 2 μB too high where those are about 2 μB or less. Plain r²SCAN also gives moments, small or large, to many metals that have no magnetic order."], "caution": "Some of these results are doubtful; see the notes after them.", "values": {"magnetic_order": "antiferromagnetic", "kind_of_order_is_decided_in_this_method": true, "net_moment_μB_per_formula_unit": 0.0, "site_moments_μB": {"Co": [1.03, -1.03], "Pd": [0.03, -0.03]}, "list_of_orders": [{"order": "the ground state's order (spins opposed in all of the Co–Co pairs at 3.57 Å and none at 4.97 Å)", "energy_meV_per_magnetic_atom": -56}, {"order": "spins opposed in all of the Co–Co pairs at 3.57 Å and all at 4.97 Å", "energy_meV_per_magnetic_atom": -46}, {"order": "spins opposed in all of the Co–Co pairs at 3.57 Å and 3/4 at 4.97 Å", "energy_meV_per_magnetic_atom": -45}, {"order": "spins opposed in all of the Co–Co pairs at 3.57 Å and half at 4.97 Å", "energy_meV_per_magnetic_atom": -38}, {"order": "no moments", "energy_meV_per_magnetic_atom": 0}]}, "structure": {"cell": {"a": 4.965, "c": 3.597}, "sites": [["Y", "2e", 0, 0.5, 0.5], ["Co", "1a", 0, 0, 0], ["Pd", "1c", 0.5, 0.5, 0], ["C", "1b", 0, 0, 0.5]], "relaxed_in": "r²SCAN", "starting_structure": "a calculated one from the Open Quantum Materials Database"}, "ground_state": {"method": "r²SCAN", "program": "dft", "energy_above_hull_meV_per_atom": 21}, "notes_on_the_results": {"notes": ["By their coarse meshes of k-points, the list's energies can be several meV off.", "Spins are opposed in all of the Co–Co pairs at 3.60 Å and in none at 4.97 Å. The spins form alternating (001) layers, 3.6 Å apart.", "This is the lowest state found from nine collinear starts. The list's distances and energies, per Co, are from rougher runs with fewer k-points, on the structure relaxed from parallel spins. With the two compared states relaxed and with the full k-points, this state lies 59 meV per Co below the state without moments."]}}